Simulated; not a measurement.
{"formula": "Li2SnO3", "space_group": "C2/c", "property": "elastic stiffness", "method": {"name": "r²SCAN, from the stresses under strains of about 1% with the atoms relaxed, at 0 K", "program": "dft", "known_error": "In our tests of r²SCAN on semiconductors and insulators without moments, the bulk modulus was typically 6% from the measured one (167 crystals), and the shear modulus 4%, mostly too high (57)."}, "notes": ["The constants are the independent ones, in Voigt's notation, with x along a and y in the plane of a and b.", "The first three moduli are a polycrystal's, as Hill's means of Reuss's and Voigt's bounds, and they give the sound speeds and the Debye temperature. The hydrostatic bulk modulus is a single crystal's, in the limit of zero pressure. The minimum conductivity is Cahill's estimate of what vibrations alone would carry in the same solid fully disordered, at high temperature, and isn't the crystal's.", "An elastically stable crystal can still have unstable vibrations.", "The values leave out spin–orbit coupling.", "The remaining notes are on the crystal's structure and ground state.", "The gap in r²SCAN is typically 20 to 30% too narrow, by our tests."], "caution": "Some of these results are doubtful; see the notes after them.", "values": {"bulk_modulus_GPa": 98.9, "shear_modulus_GPa": 58.2, "young_modulus_GPa": 146, "poisson_ratio": 0.25, "elastically_stable": true, "elastic_constants_GPa": {"C11": 241, "C12": 74.6, "C13": 27.2, "C22": 234, "C23": 28.4, "C33": 176, "C44": 43.2, "C55": 41.6, "C66": 83.1, "C15": -25.8, "C25": 30.0, "C35": 2.0, "C46": 28.2}, "density_g_per_cm3": 5.03, "hydrostatic_bulk_modulus_GPa": 96.5, "bulk_modulus_bounds_GPa": [96.5, 101], "shear_modulus_bounds_GPa": [48.1, 68.3], "universal_anisotropy_index": 2.1, "bulk_over_shear_modulus": 1.7, "young_moduli_along_x_y_z_GPa": [182, 173, 171], "linear_compressibilities_along_x_y_z_per_TPa": [2.62, 2.94, 4.8], "longitudinal_sound_speed_km_per_s": 5.92, "transverse_sound_speed_km_per_s": 3.4, "mean_sound_speed_km_per_s": 3.78, "debye_temperature_K": 523, "minimum_lattice_thermal_conductivity_W_per_m_K": 1.5}, "measured": ["Measured: density 4.98 g/cm³ (β, single crystal, X-ray density, X-ray diffraction)."], "structure": {"cell": {"a": 5.287, "b": 9.182, "c": 9.984, "beta": 100.33}, "sites": [["Li", "4c", 0.25, 0.25, 0], ["Li", "4e", 0, 0.5852, 0.25], ["Li", "8f", 0.2354, 0.4222, 0.4991], ["Sn", "4e", 0, 0.2497, 0.25], ["Sn", "4e", 0, 0.9172, 0.25], ["O", "8f", 0.1108, 0.0832, 0.1331], ["O", "8f", 0.1346, 0.4076, 0.1305], ["O", "8f", 0.1362, 0.2404, 0.6331]], "relaxed_in": "r²SCAN", "starting_structure": "a calculated one from the Materials Project"}, "ground_state": {"method": "r²SCAN", "program": "dft", "energy_above_hull_meV_per_atom": 0, "magnetic_order": "none"}, "notes_on_the_results": {"notes": ["The crystal is so anisotropic that its polycrystal's shear modulus, and what follows from that, is only a rough guide."]}, "run_times": {"this_property": ["r²SCAN relaxation in a fixed cell for the elastic constants, 9 runs (24 atoms, 105 k-points): from 11 s (4 steps) to 54 s (6 steps) on 16 vCPUs (AMD EPYC), summing to 4.4 min."]}}